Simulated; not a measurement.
{"formula": "Fe2Pd6Cu", "space_group": "Fmmm", "property": "plasma frequency and Fermi velocity", "method": {"name": "r²SCAN", "program": "The DFT code and BoltzTraP2 26.3.1", "known_error": "In our tests on 28 metals, its plasma frequencies missed the measured ones by 13% in the median and were mostly too high, most of all in the magnets Fe and FeSn, at 1.7 and 2.6 times the measured."}, "notes": ["BoltzTraP2 interpolated the bands from 259 irreducible k-points. The sums over the Fermi surface are at 300 K, without spin–orbit coupling. The plasma frequency is Drude's, unscreened. All electrons are taken to have one mean free path λ, which isn't calculated. Correlations that make electrons heavier are left out.", "These are the figures of the magnetic order that is given, and can change much with that order.", "The remaining notes are on the crystal's structure and ground state.", "r²SCAN can give a metal moments that are too large, or that the real one lacks, and can choose the wrong order."], "structure": {"cell": {"a": 3.986, "b": 10.681, "c": 11.931}, "sites": [["Fe", "8i", 0, 0, 0.3409], ["Pd", "8h", 0, 0.3406, 0], ["Pd", "16m", 0, 0.1536, 0.1688], ["Cu", "4a", 0, 0, 0]], "relaxed_in": "r²SCAN", "starting_structure": "a calculated one from the Alexandria database"}, "values": {"plasma_frequency_eV": 5.55, "rms_fermi_velocity_1e5_m_per_s": 5.42, "resistivity_times_mean_free_path_1e-16_ohm_m2": 11.8, "lowest_plasma_frequency_eV": 5.47, "highest_plasma_frequency_eV": 5.59, "resistivity_times_mean_free_path_along_best_axis_1e-16_ohm_m2": 10.6, "resistivity_times_mean_free_path_along_worst_axis_1e-16_ohm_m2": 12.6, "spin_polarisation_of_current_percent": 63}, "ground_state": {"method": "r²SCAN", "program": "dft", "energy_above_hull_meV_per_atom": 0, "magnetic_order": "ferromagnetic"}, "notes_on_the_results": {"notes": ["The plasma frequency is 5.59 eV along a, 5.58 along c and 5.47 along b, with a root mean square of 5.55.", "The resistivity times λ is 10.6 × 10⁻¹⁶ Ω m² along a, 12.3 along b and 12.6 along c, with a harmonic mean of 11.8.", "The mean plasma frequency is 5.01 eV for the majority spin and 2.38 eV for the minority spin, which add in squares. In these sums the two spins have 0.12 and 0.44 states per eV and atom, with root-mean-square velocities of 10.5 and 2.63 × 10⁵ m/s. With one relaxation time, the current's spin polarisation is 63%, in favour of the majority spin."]}, "run_times": {"this_property": ["r²SCAN single point with band energies, 3 runs (9 atoms, 1,296 k-points, spin-polarised): from 34 s (bands at 121 k-points) to 40 s (bands at 259 k-points) on 16 vCPUs (AMD EPYC), summing to 1.9 min.", "BoltzTraP2, band interpolation and Boltzmann transport, 2 runs (9 atoms, 13 bands): 22 s (121 irreducible k-points) and 24 s (259 irreducible k-points) on 4 vCPUs (AMD EPYC).", "Together these used 33 vCPU-minutes."]}}